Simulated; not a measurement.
{"material": "ZrNi₂Si₂ on GaN(10-10)", "family": "contacts to nitride semiconductors", "design": {"semiconductor": "GaN", "face": "(10-10)", "contact": "ZrNi2Si2"}, "name": "ZrNi₂Si₂ on GaN(10-10)", "semiconductor": "GaN", "semiconductor_face": "(10-10)", "contact": "ZrNi2Si2", "contact_structure": "relaxed from COD 1530965", "contact_space_group": "I4/mmm", "spin": "none, so any magnetic order is left out", "terminating_element": null, "segregated_element": null, "method": "Periodic cells of alternating semiconductor and contact, each with two interfaces and its own orientation of the contact, which takes the strain. The learned potential PET-MAD chose each cell's endings and arrangement. Our DFT code then relaxed all but the semiconductor's middle in r²SCAN (PAW, 480 eV). A barrier joins r²SCAN's Fermi level to the bulk's HSE06 band edges through the electrostatic potential in that middle, with spin–orbit coupling in the valence edge. It and the interface energy are means of the cell's two interfaces. The interface energy is against the bulk semiconductor and the strained contact, whose strain energy is the learned potential's, at the chemical potentials given, which are in the middle of any range that is left free, and against the pure element for any added atoms. That with no reservoir has each cell at the potentials that favour it least, of those that the two crystals allow. A relaxation has settled once its forces are under 0.12 eV/Å and the next step promises under 0.03 eV, or once they are under 0.35 eV/Å and two steps have gained under 0.03 eV.", "check_against_measurements": {"summary": "This method failed its comparison with measurements on such contacts. Against published electron barriers of 13 contacts on GaN and AlN, it was 1.16 eV off (root mean square), though studies of n-type and p-type layers differ by more than that among themselves. Within one study, the difference between two contacts was 1.00 eV off, which is worse than the 0.42 eV of predicting none. AlGaN₂, BN, most compounds and interface energies are unchecked. That comparison came before the search was made to favour stoichiometric faces, and a rerun of most of its cases was still worse than predicting none. The calculated gaps of GaN and AlN are 3.15 and 5.61 eV, against a measured 3.43 (Liu et al., MRS Proceedings) and 6.02 (Physical Review B 82, 075208, 2010). So these values are this method's, and aren't known to be a real contact's.", "properties": {}}, "notes": ["every interface is clean and at 0 K; the search lets the outer 3 to 4 Å of each crystal mix, which for a reactive metal can take up most or all of the contact, as that may be only 11 Å thick", "the search is short and can miss the lowest arrangement, and the barriers have no image lowering or band bending", "the k-mesh is shifted to leave out the zone's centre, so states at a band's very edge aren't sampled; a negative barrier means that the Fermi level lies in the band, and its size is rough", "VASP supplied the band edges' small steps from the k-mesh to the true extrema, and the spin–orbit shift", "in choosing the cells, any more or less N than a stoichiometric face has was priced at whichever end of the semiconductor's range of chemical potentials favours it least"], "electron_barrier_eV": 0.71, "hole_barrier_eV": 2.44, "hse06_band_gap_eV": 3.15, "interface_energy_J_per_m2": 1.58, "interface_energy_with_no_reservoir_J_per_m2": 2.09, "values_are": "means over the cells", "cells_without_a_result": 0, "barrier_standard_error_eV": 0.19, "barrier_standard_error_is": "from the 0.27 eV by which such a contact's cells usually scatter", "chemical_potentials_against_the_elements_eV": {"Ga": -0.65, "N": -0.65, "Zr": -1.41, "Ni": -0.71, "Si": -0.71}, "cells": [{"contact_face": "(110)", "contact_strains_percent": [-0.8, -2.1], "area_angstrom2": 49.7, "formula": "Ga47N48Ni21Si23Zr12", "electron_barrier_eV": 0.78, "hole_barrier_eV": 2.38, "interface_energy_J_per_m2": 1.59, "rough_electron_barriers_at_the_semiconductors_upper_and_lower_faces_from_the_field_in_its_middle_eV": [0.54, 1.01], "k_mesh": [6, 4, 1], "largest_force_eV_per_angstrom": 0.079, "relaxation_settled": true, "thickest_mixed_layer_angstrom": 0.0, "contact_atoms": 56, "contact_atoms_over_3.6_angstrom_from_the_semiconductors": 39, "structure_from_the_learned_potential": {"lattice_angstrom": [[0.0, 5.194, 0.0], [-9.565, 0.0, 0.0], [0.372, -0.125, 37.738]], "species": ["Si", "Si", "Zr", "Si", "Zr", "Si", "Ni", "Ni", "Ni", "Ni", "Zr", "Si", "Zr", "Si", "Si", "Si", "N", "Ga", "Ga", "N", "N", "Ga", "N", "Ga", "Ga", "Ga", "N", "N", "Ga", "N", "N", "N", "Ga", "Ga", "N", "N", "N", "Ga", "Ga", "Ga", "Ga", "N", "Ga", "N", "Ga", "N", "Ga", "N", "Ga", "N", "Ga", "N", "Ga", "N", "Ga", "N", "Ga", "N", "Ga", "N", "Ga", "N", "Ga", "N", "Ga", "N", "Ga", "N", "Ga", "N", "Ga", "N", "Ga", "N", "Ga", "N", "Ga", "N", "Ga", "N", "Ga", "N", "Ga", "N", "Ga", "N", "Ga", "N", "Ga", "Ga", "Ga", "N", "N", "N", "N", "Ga", "N", "Ga", "N", "Ga", "Ga", "Ga", "N", "Ga", "N", "N", "N", "Ga", "N", "N", "Ga", "Zr", "Si", "Si", "Zr", "Si", "Ni", "Ni", "Ni", "Ni", "Ni", "Zr", "Si", "Si", "Si", "Si", "Zr", "Ni", "Ni", "Ni", "Ni", "Zr", "Zr", "Si", "Si", "Si", "Si", "Ni", "Ni", "Ni", "Ni", "Zr", "Zr", "Si", "Si", "Si", "Si", "Ni", "Ni", "Ni", "Ni"], "cartesian_positions_angstrom": [[-5.468, 0.552, -15.042], [-2.936, 3.145, -14.992], [-6.629, 3.153, -15.027], [-7.809, 0.548, -14.933], [-1.841, 0.548, -14.969], [-0.61, 3.151, -14.894], [-4.281, 4.381, -13.66], [-4.283, 1.914, -13.646], [-8.914, 1.902, -13.437], [-8.922, 4.402, -13.433], [-6.482, 0.554, -12.549], [-0.797, 0.574, -12.359], [-1.832, 3.163, -12.3], [-3.25, 0.557, -12.258], [-5.278, 3.131, -11.982], [-7.724, 3.117, -11.896], [-4.804, 3.256, -10.206], [-7.993, 5.236, -10.156], [-4.694, 0.058, -10.13], [-1.632, 3.23, -10.13], [-8.006, 3.237, -10.111], [-1.596, 5.186, -10.041], [-6.341, 0.661, -9.24], [-0.039, 2.578, -9.224], [-3.206, 2.584, -9.219], [-6.384, 2.61, -9.204], [-9.552, 0.631, -9.165], [-3.16, 0.642, -9.102], [-6.366, 5.189, -7.352], [-6.377, 3.236, -7.38], [-0.005, 3.225, -7.383], [-3.206, 3.229, -7.378], [-9.558, 5.179, -7.321], [-3.183, 5.18, -7.289], [-7.957, 0.637, -6.445], [-4.79, 0.639, -6.427], [-1.582, 0.632, -6.417], [-1.598, 2.589, -6.444], [-7.977, 2.594, -6.445], [-4.787, 2.592, -6.434], [-4.786, -0.001, -4.58], [-4.784, 3.239, -4.607], [-1.591, -0.004, -4.577], [-1.596, 3.236, -4.61], [-7.968, 0.001, -4.589], [-7.971, 3.238, -4.613], [-6.377, 2.599, -3.682], [-6.377, 0.642, -3.682], [-3.188, 2.599, -3.682], [-3.188, 0.642, -3.682], [0.0, 2.599, -3.682], [0.0, 0.642, -3.682], [-3.188, 0.002, -1.841], [-3.188, 3.239, -1.841], [0.0, 0.002, -1.841], [0.0, 3.239, -1.841], [-6.377, 0.002, -1.841], [-6.377, 3.239, -1.841], [-4.783, 2.599, -0.92], [-4.783, 0.642, -0.92], [-1.594, 2.599, -0.92], [-1.594, 0.642, -0.92], [-7.971, 2.599, -0.92], [-7.971, 0.642, -0.92], [-1.594, 0.002, 0.92], [-1.594, 3.239, 0.92], [-7.971, 0.002, 0.92], [-7.971, 3.239, 0.92], [-4.783, 0.002, 0.92], [-4.783, 3.239, 0.92], [-3.188, 2.599, 1.841], [-3.188, 0.642, 1.841], [0.0, 2.599, 1.841], [0.0, 0.642, 1.841], [-6.377, 2.599, 1.841], [-6.377, 0.642, 1.841], [0.0, 0.002, 3.682], [0.0, 3.239, 3.682], [-6.377, 0.002, 3.682], [-6.377, 3.239, 3.682], [-3.188, 0.002, 3.682], [-3.188, 3.239, 3.682], [-1.599, 2.601, 4.598], [-1.594, 0.642, 4.618], [-7.969, 2.599, 4.578], [-7.972, 0.646, 4.597], [-4.78, 2.6, 4.589], [-4.781, 0.646, 4.598], [-4.769, 5.192, 6.411], [-7.969, 5.191, 6.41], [-1.601, 5.194, 6.443], [-7.964, 3.241, 6.428], [-4.78, 3.241, 6.446], [-1.614, 3.235, 6.468], [-6.371, 0.65, 7.32], [-9.556, 2.603, 7.32], [-9.547, 0.646, 7.361], [-6.374, 2.603, 7.341], [-3.2, 0.636, 7.378], [-3.215, 2.596, 7.395], [-6.32, 5.2, 9.103], [-0.005, 5.207, 9.167], [-9.562, 3.254, 9.166], [-3.201, 5.191, 9.198], [-6.377, 3.245, 9.191], [-3.248, 3.238, 9.289], [-1.596, 0.645, 10.052], [-1.615, 2.629, 10.105], [-4.796, 0.682, 10.111], [-7.893, 0.57, 10.147], [-4.828, 2.709, 10.387], [-7.974, 2.742, 10.482], [-4.953, 0.241, 11.819], [-7.479, 0.215, 11.88], [-1.486, 0.436, 12.166], [-0.808, 3.009, 12.353], [-6.107, 3.546, 12.514], [-3.877, 1.68, 13.213], [-8.597, 1.675, 13.212], [-3.728, 4.306, 13.257], [-8.694, 4.251, 13.257], [-6.228, 0.448, 14.661], [-5.031, 3.03, 14.627], [-7.368, 3.014, 14.63], [-2.647, 0.444, 14.701], [-0.286, 0.423, 14.713], [-1.494, 3.019, 14.878], [-3.861, 4.316, 16.042], [-8.614, 1.735, 16.001], [-3.866, 1.735, 16.044], [-8.604, 4.301, 16.001], [-1.452, 0.425, 17.395], [-6.237, 3.025, 17.361], [-5.099, 0.427, 17.381], [-0.291, 3.022, 17.402], [-7.397, 0.426, 17.36], [-2.613, 3.024, 17.425], [-3.858, 1.72, 18.742], [-8.621, 4.327, 18.726], [-3.858, 4.328, 18.742], [-8.619, 1.718, 18.727], [-1.432, 3.025, 20.082], [-6.257, 0.426, 20.064], [-5.105, 3.022, 20.072], [-0.295, 0.428, 20.08], [-7.406, 3.022, 20.081], [-2.596, 0.428, 20.072], [-3.831, 4.312, 21.408], [-8.641, 1.727, 21.454], [-3.832, 1.733, 21.413], [-8.641, 4.319, 21.446]]}, "structure_relaxed_in_r2scan": {"lattice_angstrom": [[0.0, 5.194, 0.0], [-9.565, 0.0, 0.0], [0.459, -0.134, 37.742]], "species": ["Si", "Si", "Zr", "Si", "Zr", "Si", "Ni", "Ni", "Ni", "Ni", "Zr", "Si", "Zr", "Si", "Si", "Si", "N", "Ga", "Ga", "N", "N", "Ga", "N", "Ga", "Ga", "Ga", "N", "N", "Ga", "N", "N", "N", "Ga", "Ga", "N", "N", "N", "Ga", "Ga", "Ga", "Ga", "N", "Ga", "N", "Ga", "N", "Ga", "N", "Ga", "N", "Ga", "N", "Ga", "N", "Ga", "N", "Ga", "N", "Ga", "N", "Ga", "N", "Ga", "N", "Ga", "N", "Ga", "N", "Ga", "N", "Ga", "N", "Ga", "N", "Ga", "N", "Ga", "N", "Ga", "N", "Ga", "N", "Ga", "N", "Ga", "N", "Ga", "N", "Ga", "Ga", "Ga", "N", "N", "N", "N", "Ga", "N", "Ga", "N", "Ga", "Ga", "Ga", "N", "Ga", "N", "N", "N", "Ga", "N", "N", "Ga", "Zr", "Si", "Si", "Zr", "Si", "Ni", "Ni", "Ni", "Ni", "Ni", "Zr", "Si", "Si", "Si", "Si", "Zr", "Ni", "Ni", "Ni", "Ni", "Zr", "Zr", "Si", "Si", "Si", "Si", "Ni", "Ni", "Ni", "Ni", "Zr", "Zr", "Si", "Si", "Si", "Si", "Ni", "Ni", "Ni", "Ni"], "cartesian_positions_angstrom": [[-5.548, 0.569, -15.044], [-2.981, 3.15, -15.031], [-6.722, 3.17, -15.095], [-7.903, 0.57, -14.91], [-1.901, 0.551, -14.965], [-0.645, 3.152, -14.89], [-4.351, 4.369, -13.705], [-4.341, 1.944, -13.674], [-8.985, 1.919, -13.36], [-8.991, 4.405, -13.394], [-6.54, 0.563, -12.547], [-0.908, 0.583, -12.361], [-1.891, 3.184, -12.318], [-3.366, 0.557, -12.299], [-5.334, 3.142, -11.998], [-7.743, 3.146, -11.856], [-4.813, 3.265, -10.21], [-7.96, 5.281, -10.189], [-4.67, 0.063, -10.13], [-1.634, 3.236, -10.14], [-8.002, 3.261, -10.065], [-1.554, 5.194, -10.06], [-6.3, 0.675, -9.204], [-0.036, 2.592, -9.228], [-3.208, 2.592, -9.234], [-6.379, 2.62, -9.199], [-9.531, 0.649, -9.157], [-3.127, 0.654, -9.107], [-6.353, 5.2, -7.367], [-6.369, 3.248, -7.359], [-0.007, 3.234, -7.367], [-3.201, 3.237, -7.375], [-9.546, 5.186, -7.341], [-3.171, 5.19, -7.309], [-7.948, 0.643, -6.439], [-4.774, 0.644, -6.419], [-1.572, 0.64, -6.413], [-1.597, 2.593, -6.45], [-7.973, 2.599, -6.453], [-4.78, 2.596, -6.439], [-4.784, -0.0, -4.593], [-4.783, 3.239, -4.595], [-1.591, -0.002, -4.591], [-1.597, 3.237, -4.601], [-7.967, 0.002, -4.604], [-7.972, 3.238, -4.603], [-6.377, 2.599, -3.682], [-6.377, 0.642, -3.682], [-3.188, 2.599, -3.682], [-3.188, 0.642, -3.682], [0.0, 2.599, -3.682], [0.0, 0.642, -3.682], [-3.188, 0.002, -1.841], [-3.188, 3.239, -1.841], [0.0, 0.002, -1.841], [0.0, 3.239, -1.841], [-6.377, 0.002, -1.841], [-6.377, 3.239, -1.841], [-4.783, 2.599, -0.92], [-4.783, 0.642, -0.92], [-1.594, 2.599, -0.92], [-1.594, 0.642, -0.92], [-7.971, 2.599, -0.92], [-7.971, 0.642, -0.92], [-1.594, 0.002, 0.92], [-1.594, 3.239, 0.92], [-7.971, 0.002, 0.92], [-7.971, 3.239, 0.92], [-4.783, 0.002, 0.92], [-4.783, 3.239, 0.92], [-3.188, 2.599, 1.841], [-3.188, 0.642, 1.841], [0.0, 2.599, 1.841], [0.0, 0.642, 1.841], [-6.377, 2.599, 1.841], [-6.377, 0.642, 1.841], [0.0, 0.002, 3.682], [0.0, 3.239, 3.682], [-6.377, 0.002, 3.682], [-6.377, 3.239, 3.682], [-3.188, 0.002, 3.682], [-3.188, 3.239, 3.682], [-1.6, 2.601, 4.614], [-1.594, 0.641, 4.613], [-7.971, 2.597, 4.587], [-7.972, 0.645, 4.587], [-4.78, 2.599, 4.601], [-4.78, 0.644, 4.591], [-4.77, 5.191, 6.42], [-7.973, 5.191, 6.414], [-1.603, 5.197, 6.457], [-7.972, 3.242, 6.417], [-4.782, 3.238, 6.441], [-1.618, 3.237, 6.467], [-6.373, 0.647, 7.306], [-9.557, 2.604, 7.339], [-9.548, 0.65, 7.35], [-6.384, 2.598, 7.347], [-3.203, 0.639, 7.375], [-3.221, 2.597, 7.418], [-6.329, 5.194, 9.106], [-0.004, 5.21, 9.18], [-9.564, 3.261, 9.16], [-3.205, 5.193, 9.221], [-6.398, 3.241, 9.164], [-3.261, 3.243, 9.283], [-1.595, 0.657, 10.04], [-1.617, 2.636, 10.113], [-4.809, 0.67, 10.105], [-7.889, 0.598, 10.123], [-4.854, 2.708, 10.398], [-7.969, 2.756, 10.5], [-4.992, 0.243, 11.837], [-7.487, 0.242, 11.885], [-1.491, 0.439, 12.177], [-0.877, 3.027, 12.353], [-6.079, 3.488, 12.477], [-3.85, 1.672, 13.181], [-8.629, 1.686, 13.203], [-3.674, 4.302, 13.204], [-8.73, 4.251, 13.212], [-6.198, 0.454, 14.679], [-5.003, 3.041, 14.605], [-7.356, 3.029, 14.583], [-2.643, 0.43, 14.715], [-0.279, 0.413, 14.712], [-1.476, 3.008, 14.892], [-3.856, 4.311, 16.039], [-8.593, 1.741, 15.955], [-3.858, 1.738, 16.027], [-8.579, 4.295, 15.97], [-1.437, 0.418, 17.438], [-6.218, 3.03, 17.339], [-5.073, 0.431, 17.382], [-0.268, 3.02, 17.385], [-7.386, 0.432, 17.333], [-2.604, 3.021, 17.425], [-3.837, 1.714, 18.748], [-8.605, 4.334, 18.702], [-3.838, 4.335, 18.746], [-8.607, 1.715, 18.707], [-1.405, 3.02, 20.067], [-6.255, 0.429, 20.05], [-5.088, 3.026, 20.051], [-0.265, 0.424, 20.079], [-7.402, 3.028, 20.05], [-2.58, 0.426, 20.088], [-3.824, 4.308, 21.41], [-8.615, 1.73, 21.436], [-3.825, 1.74, 21.41], [-8.618, 4.321, 21.446]]}}, {"contact_face": "(110)", "contact_strains_percent": [3.4, -6.0], "area_angstrom2": 49.7, "formula": "Ga48N48Ni20Si24Zr12", "electron_barrier_eV": 0.64, "hole_barrier_eV": 2.51, "interface_energy_J_per_m2": 1.57, "k_mesh": [6, 4, 1], "largest_force_eV_per_angstrom": 0.072, "relaxation_settled": true, "thickest_mixed_layer_angstrom": 0.0, "contact_atoms": 56, "contact_atoms_over_3.6_angstrom_from_the_semiconductors": 40, "structure_from_the_learned_potential": {"lattice_angstrom": [[0.0, 5.194, 0.0], [-9.565, 0.0, 0.0], [-0.796, 1.309, 38.005]], "species": ["Si", "Si", "Zr", "Zr", "Si", "Si", "Ni", "Ni", "Ni", "Ni", "Zr", "Zr", "Si", "Si", "Si", "Si", "Ga", "N", "N", "N", "Ga", "Ga", "N", "Ga", "Ga", "Ga", "N", "N", "N", "N", "N", "Ga", "Ga", "Ga", "N", "N", "N", "Ga", "Ga", "Ga", "Ga", "N", "Ga", "N", "Ga", "N", "Ga", "N", "Ga", "N", "Ga", "N", "Ga", "N", "Ga", "N", "Ga", "N", "Ga", "N", "Ga", "N", "Ga", "N", "Ga", "N", "Ga", "N", "Ga", "N", "Ga", "N", "Ga", "N", "Ga", "N", "Ga", "N", "Ga", "N", "Ga", "N", "Ga", "N", "Ga", "N", "Ga", "N", "Ga", "Ga", "Ga", "N", "N", "N", "Ga", "Ga", "Ga", "N", "N", "N", "N", "N", "Ga", "Ga", "Ga", "N", "Ga", "Ga", "N", "N", "N", "Ga", "Si", "Si", "Si", "Si", "Zr", "Zr", "Ni", "Ni", "Ni", "Ni", "Si", "Si", "Zr", "Zr", "Si", "Si", "Ni", "Ni", "Ni", "Ni", "Zr", "Zr", "Si", "Si", "Si", "Si", "Ni", "Ni", "Ni", "Ni", "Zr", "Zr", "Si", "Si", "Si", "Si", "Ni", "Ni", "Ni", "Ni"], "cartesian_positions_angstrom": [[-0.585, 4.637, -14.961], [-8.98, 1.472, -14.963], [-2.395, 1.732, -14.956], [-7.174, 4.347, -14.952], [-4.242, 4.097, -14.855], [-5.313, 1.965, -14.852], [-2.376, 4.275, -13.572], [-7.185, 1.826, -13.575], [-0.007, 3.064, -13.375], [-4.748, 0.421, -13.086], [0.003, 0.479, -12.532], [-4.778, 3.028, -12.289], [-6.801, 0.098, -12.279], [-2.726, 0.822, -12.226], [-7.874, 3.189, -11.944], [-1.701, 2.895, -11.925], [-4.789, 5.224, -10.202], [-4.778, 3.248, -10.149], [-1.609, 3.253, -10.153], [-7.96, 3.191, -10.134], [-1.654, 5.229, -10.081], [-7.925, 5.202, -10.046], [-0.007, 0.634, -9.23], [-0.008, 2.59, -9.218], [-3.217, 2.594, -9.195], [-6.345, 2.587, -9.192], [-3.234, 0.642, -9.157], [-6.337, 0.637, -9.157], [-0.002, 3.226, -7.394], [-3.188, 3.232, -7.371], [-6.376, 3.23, -7.371], [-0.004, 5.176, -7.329], [-3.207, 5.183, -7.317], [-6.356, 5.182, -7.314], [-7.973, 0.632, -6.451], [-1.595, 0.635, -6.449], [-4.782, 0.638, -6.412], [-7.971, 2.59, -6.441], [-1.596, 2.591, -6.439], [-4.781, 2.591, -6.427], [-4.782, -0.003, -4.572], [-4.783, 3.238, -4.605], [-1.594, -0.0, -4.586], [-1.593, 3.237, -4.615], [-7.971, -0.001, -4.588], [-7.973, 3.236, -4.616], [-6.377, 2.599, -3.682], [-6.377, 0.642, -3.682], [-3.188, 2.599, -3.682], [-3.188, 0.642, -3.682], [0.0, 2.599, -3.682], [0.0, 0.642, -3.682], [-3.188, 0.002, -1.841], [-3.188, 3.239, -1.841], [0.0, 0.002, -1.841], [0.0, 3.239, -1.841], [-6.377, 0.002, -1.841], [-6.377, 3.239, -1.841], [-4.783, 2.599, -0.92], [-4.783, 0.642, -0.92], [-1.594, 2.599, -0.92], [-1.594, 0.642, -0.92], [-7.971, 2.599, -0.92], [-7.971, 0.642, -0.92], [-1.594, 0.002, 0.92], [-1.594, 3.239, 0.92], [-7.971, 0.002, 0.92], [-7.971, 3.239, 0.92], [-4.783, 0.002, 0.92], [-4.783, 3.239, 0.92], [-3.188, 2.599, 1.841], [-3.188, 0.642, 1.841], [0.0, 2.599, 1.841], [0.0, 0.642, 1.841], [-6.377, 2.599, 1.841], [-6.377, 0.642, 1.841], [0.0, 0.002, 3.682], [0.0, 3.239, 3.682], [-6.377, 0.002, 3.682], [-6.377, 3.239, 3.682], [-3.188, 0.002, 3.682], [-3.188, 3.239, 3.682], [-1.594, 2.598, 4.588], [-1.596, 0.641, 4.616], [-7.97, 2.596, 4.572], [-7.971, 0.643, 4.605], [-4.782, 2.599, 4.587], [-4.782, 0.642, 4.614], [-7.969, 5.195, 6.427], [-4.784, 5.194, 6.439], [-1.594, 5.193, 6.441], [-7.969, 3.242, 6.411], [-4.782, 3.238, 6.449], [-1.595, 3.236, 6.451], [-9.543, 2.594, 7.314], [-6.395, 2.595, 7.318], [-3.191, 2.588, 7.33], [-9.564, 0.641, 7.37], [-6.376, 0.643, 7.371], [-3.19, 0.637, 7.394], [-9.523, 3.248, 9.156], [-6.421, 3.251, 9.157], [-9.532, 5.197, 9.192], [-6.404, 5.203, 9.195], [-3.196, 5.199, 9.218], [-3.194, 3.242, 9.23], [-1.545, 2.621, 10.044], [-4.84, 2.644, 10.08], [-1.582, 0.608, 10.134], [-4.797, 0.668, 10.154], [-7.966, 0.664, 10.149], [-7.976, 2.642, 10.204], [-4.887, 0.314, 11.928], [-1.499, 0.604, 11.942], [-5.916, 3.436, 12.226], [-0.426, 2.705, 12.278], [-7.964, 0.448, 12.289], [-3.186, 3.095, 12.533], [-7.939, 3.037, 13.085], [-3.193, 0.488, 13.377], [-0.806, 4.437, 13.573], [-5.565, 1.697, 13.577], [-8.501, 4.578, 14.853], [-7.43, 1.517, 14.858], [-0.799, 1.765, 14.949], [-5.584, 4.346, 14.954], [-2.603, 4.085, 14.962], [-3.775, 2.056, 14.967], [-0.746, 4.349, 16.194], [-5.626, 1.762, 16.209], [-7.971, 3.049, 16.38], [-3.189, 0.468, 16.36], [-3.185, 3.058, 17.652], [-7.975, 0.457, 17.628], [-0.213, 2.741, 17.656], [-4.994, 0.147, 17.637], [-1.376, 0.765, 17.634], [-6.17, 3.377, 17.661], [-3.183, 0.455, 18.955], [-7.975, 3.056, 18.968], [-0.798, 4.357, 19.053], [-5.576, 1.752, 19.04], [-5.578, 4.35, 20.377], [-0.799, 1.758, 20.352], [-2.607, 4.047, 20.37], [-7.381, 1.435, 20.347], [-3.772, 2.073, 20.349], [-8.555, 4.662, 20.374], [-5.576, 1.746, 21.628], [-0.8, 4.36, 21.647], [-3.233, 0.461, 21.806], [-7.918, 3.046, 21.806]]}, "structure_relaxed_in_r2scan": {"lattice_angstrom": [[0.0, 5.194, 0.0], [-9.565, 0.0, 0.0], [-0.805, 1.302, 38.034]], "species": ["Si", "Si", "Zr", "Zr", "Si", "Si", "Ni", "Ni", "Ni", "Ni", "Zr", "Zr", "Si", "Si", "Si", "Si", "Ga", "N", "N", "N", "Ga", "Ga", "N", "Ga", "Ga", "Ga", "N", "N", "N", "N", "N", "Ga", "Ga", "Ga", "N", "N", "N", "Ga", "Ga", "Ga", "Ga", "N", "Ga", "N", "Ga", "N", "Ga", "N", "Ga", "N", "Ga", "N", "Ga", "N", "Ga", "N", "Ga", "N", "Ga", "N", "Ga", "N", "Ga", "N", "Ga", "N", "Ga", "N", "Ga", "N", "Ga", "N", "Ga", "N", "Ga", "N", "Ga", "N", "Ga", "N", "Ga", "N", "Ga", "N", "Ga", "N", "Ga", "N", "Ga", "Ga", "Ga", "N", "N", "N", "Ga", "Ga", "Ga", "N", "N", "N", "N", "N", "Ga", "Ga", "Ga", "N", "Ga", "Ga", "N", "N", "N", "Ga", "Si", "Si", "Si", "Si", "Zr", "Zr", "Ni", "Ni", "Ni", "Ni", "Si", "Si", "Zr", "Zr", "Si", "Si", "Ni", "Ni", "Ni", "Ni", "Zr", "Zr", "Si", "Si", "Si", "Si", "Ni", "Ni", "Ni", "Ni", "Zr", "Zr", "Si", "Si", "Si", "Si", "Ni", "Ni", "Ni", "Ni"], "cartesian_positions_angstrom": [[-0.576, 4.633, -14.98], [-8.979, 1.497, -14.973], [-2.388, 1.755, -14.984], [-7.165, 4.349, -14.975], [-4.239, 4.108, -14.859], [-5.303, 1.966, -14.857], [-2.375, 4.298, -13.59], [-7.173, 1.817, -13.585], [0.0, 3.078, -13.341], [-4.739, 0.428, -13.061], [0.006, 0.485, -12.573], [-4.777, 3.029, -12.313], [-6.801, 0.085, -12.292], [-2.714, 0.849, -12.238], [-7.841, 3.178, -11.944], [-1.722, 2.922, -11.935], [-4.795, 5.232, -10.234], [-4.778, 3.253, -10.135], [-1.609, 3.263, -10.142], [-7.962, 3.207, -10.121], [-1.638, 5.254, -10.107], [-7.94, 5.237, -10.077], [-0.008, 0.656, -9.178], [-0.009, 2.606, -9.229], [-3.215, 2.604, -9.211], [-6.347, 2.604, -9.204], [-3.235, 0.652, -9.159], [-6.339, 0.655, -9.158], [-0.002, 3.239, -7.379], [-3.188, 3.239, -7.358], [-6.376, 3.24, -7.356], [-0.004, 5.192, -7.341], [-3.207, 5.192, -7.343], [-6.359, 5.193, -7.339], [-7.97, 0.64, -6.437], [-1.599, 0.641, -6.435], [-4.783, 0.645, -6.41], [-7.972, 2.596, -6.449], [-1.596, 2.596, -6.447], [-4.781, 2.597, -6.436], [-4.782, -0.001, -4.588], [-4.782, 3.239, -4.595], [-1.595, 0.001, -4.598], [-1.593, 3.238, -4.602], [-7.97, 0.001, -4.599], [-7.972, 3.238, -4.604], [-6.377, 2.599, -3.682], [-6.377, 0.642, -3.682], [-3.188, 2.599, -3.682], [-3.188, 0.642, -3.682], [0.0, 2.599, -3.682], [0.0, 0.642, -3.682], [-3.188, 0.002, -1.841], [-3.188, 3.239, -1.841], [0.0, 0.002, -1.841], [0.0, 3.239, -1.841], [-6.377, 0.002, -1.841], [-6.377, 3.239, -1.841], [-4.783, 2.599, -0.92], [-4.783, 0.642, -0.92], [-1.594, 2.599, -0.92], [-1.594, 0.642, -0.92], [-7.971, 2.599, -0.92], [-7.971, 0.642, -0.92], [-1.594, 0.002, 0.92], [-1.594, 3.239, 0.92], [-7.971, 0.002, 0.92], [-7.971, 3.239, 0.92], [-4.783, 0.002, 0.92], [-4.783, 3.239, 0.92], [-3.188, 2.599, 1.841], [-3.188, 0.642, 1.841], [0.0, 2.599, 1.841], [0.0, 0.642, 1.841], [-6.377, 2.599, 1.841], [-6.377, 0.642, 1.841], [0.0, 0.002, 3.682], [0.0, 3.239, 3.682], [-6.377, 0.002, 3.682], [-6.377, 3.239, 3.682], [-3.188, 0.002, 3.682], [-3.188, 3.239, 3.682], [-1.594, 2.598, 4.599], [-1.595, 0.642, 4.604], [-7.971, 2.596, 4.587], [-7.971, 0.643, 4.594], [-4.784, 2.598, 4.598], [-4.782, 0.642, 4.602], [-7.969, 5.194, 6.435], [-4.784, 5.194, 6.446], [-1.595, 5.194, 6.448], [-7.971, 3.243, 6.409], [-4.786, 3.239, 6.434], [-1.592, 3.238, 6.437], [-9.546, 2.598, 7.338], [-6.394, 2.596, 7.342], [-3.191, 2.596, 7.34], [-9.564, 0.644, 7.355], [-6.376, 0.643, 7.356], [-3.19, 0.643, 7.378], [-9.525, 3.254, 9.158], [-6.422, 3.252, 9.157], [-9.534, 5.203, 9.202], [-6.403, 5.203, 9.208], [-3.196, 5.206, 9.228], [-3.194, 3.254, 9.178], [-1.56, 2.643, 10.076], [-4.826, 2.66, 10.105], [-1.584, 0.612, 10.119], [-4.798, 0.669, 10.137], [-7.966, 0.658, 10.133], [-7.981, 2.638, 10.233], [-4.913, 0.33, 11.93], [-1.464, 0.586, 11.942], [-5.901, 3.449, 12.234], [-0.421, 2.685, 12.292], [-7.963, 0.435, 12.311], [-3.182, 3.083, 12.572], [-7.923, 3.029, 13.06], [-3.191, 0.483, 13.332], [-0.802, 4.416, 13.583], [-5.567, 1.705, 13.589], [-8.496, 4.57, 14.854], [-7.43, 1.516, 14.857], [-0.795, 1.753, 14.976], [-5.583, 4.352, 14.981], [-2.611, 4.103, 14.972], [-3.767, 2.037, 14.976], [-0.736, 4.339, 16.211], [-5.634, 1.764, 16.224], [-7.972, 3.043, 16.387], [-3.187, 0.472, 16.409], [-3.187, 3.062, 17.651], [-7.97, 0.45, 17.639], [-0.205, 2.728, 17.669], [-4.995, 0.15, 17.657], [-1.374, 0.756, 17.65], [-6.177, 3.384, 17.67], [-3.181, 0.469, 18.984], [-7.976, 3.043, 18.981], [-0.803, 4.342, 19.056], [-5.576, 1.765, 19.046], [-5.583, 4.353, 20.397], [-0.794, 1.756, 20.378], [-2.608, 4.049, 20.383], [-7.376, 1.424, 20.358], [-3.784, 2.085, 20.363], [-8.556, 4.653, 20.381], [-5.581, 1.747, 21.642], [-0.8, 4.362, 21.632], [-3.249, 0.468, 21.812], [-7.91, 3.039, 21.816]]}}], "notes_on_the_results": {"notes": ["the search could add or remove atoms at the chemical potentials given, as if from a reservoir, and the interface energy includes what that gained; had the two crystals been their only source, with pure elements left over, the same cells would give 2.09 J/m², or less if those elements reacted in turn"]}, "run_times": ["structure search with the learned potential PET-MAD, 2 runs (151 to 152 atoms): 829 to 842 s each on 16 vCPUs (AMD EPYC).", "r²SCAN relaxation in our DFT code, 2 runs (151 to 152 atoms): 409 to 435 s each on 16 vCPUs (AMD EPYC).", "r²SCAN single point in our DFT code (151 atoms): 1,497 s on 16 vCPUs (AMD EPYC).", "r²SCAN single point in our DFT code (152 atoms): 207 s on 16 vCPUs (AMD EPYC)."]}